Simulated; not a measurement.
{"formula": "ZnV2O6", "space_group": "Amm2", "property": "Bader charges", "method": {"name": "r²SCAN, with Bader's analysis of the density", "program": "our DFT code", "known_error": "In our tests on over 100 crystals, our DFT code's and VASP's mean charges of an element differed by 0.01 e in the median, and by about 0.3 e at most, in perchlorates, where our DFT code's match a calculation with all the electrons."}, "notes": ["Sites are numbered by element in the order of the structure's list, and are given only where an element's atoms differ by 0.05 e or more.", "A Bader charge is not an oxidation state: in a salt it's usually smaller, and in an alloy it also counts how the atoms share the space.", "Our own script averages the atoms' charges, and gives any maximum of the density on a bond between two like atoms of a non-metal or metalloid to those atoms.", "The remaining notes are on the crystal's structure and ground state.", "The gap in r²SCAN is typically 20 to 30% too narrow, by our tests."], "caution": "The crystal's structure or ground state is in some doubt; see the notes after the results.", "structure": {"cell": {"a": 5.144, "b": 5.38, "c": 9.646}, "sites": [["Zn", "2a", 0, 0, 0], ["V", "2a", 0, 0, 0.3695], ["V", "2b", 0.5, 0, 0.4938], ["O", "2a", 0, 0, 0.1995], ["O", "2b", 0.5, 0, 0.6566], ["O", "8f", 0.2426, 0.2236, 0.4341]], "relaxed_in": "r²SCAN", "starting_structure": "a calculated one from the Alexandria database"}, "values": {"mean_charges_e": {"Zn": 1.46, "V": 2.3, "O": -1.01}, "charges_of_unlike_sites_e": {"O1": -0.96, "O2": -0.72, "O3": -1.09}, "mean_basin_volumes_Å3": {"Zn": 10.3, "V": 7.1, "O": 16.9}}, "ground_state": {"method": "r²SCAN", "program": "our DFT code", "energy_above_hull_meV_per_atom": 82, "magnetic_order": "none"}, "notes_on_the_results": {"notes": ["The basins leave out 6% of the cell, where the density is under 0.001 electrons per bohr³.", "The remaining notes are on the crystal's structure and ground state.", "Another structure of this formula, one from the Materials Project in space group C2/m, lies 77 meV per atom below the crystal."]}, "run_times": {"this_property": ["Our DFT code, r²SCAN single point with Bader charges (9 atoms, 300 k-points): 22 s on 4 vCPUs (AMD EPYC)."]}}